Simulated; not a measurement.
{"formula": "Ag2Ga2SeS3", "space_group": "C2", "property": "relaxed structure and formation energy", "method": {"name": "r²SCAN", "program": "dft", "known_error": "On compounds other than oxides and halides in our tests, it missed measured formation enthalpies by 0.06 eV per atom and volumes by 1.6% on average. Its competing phases and elements may have used any of our builds. Put on one zero, their energies agreed within 0.13 meV per atom in nine of ten, but about one magnetic run in fifty ended in another state."}, "notes": ["A learned potential took the relaxation's first steps, and DFT finished it. No distortion of lower symmetry was looked for, except any that an order of spins or orbitals brings, so the crystal may be unstable against one.", "The hull is built from a list of measured and predicted phases of these elements, in the same method. Most of those were relaxed by a learned potential and then loosely by DFT, which in a few left the potential's cell as it was.", "In our tests the cohesive energies of 22 transition metals missed by 0.4 eV per atom on average, and a compound carries its elements' errors in proportion.", "A label such as S1 counts that element's sites, in the structure's order.", "The formation energy is relative to fcc Ag, α-Ga, trigonal Se and orthorhombic S₈.", "Our list of phases has no other structure of this formula, so none was compared.", "The relaxed crystal is itself among the listed phases, one from the Materials Project.", "r²SCAN puts Cu's and Ag's filled d levels too high, so such a compound's gap is typically 0.6 to 1.1 eV too narrow, and can close."], "structure": {"cell": {"a": 11.988, "b": 5.763, "c": 5.877, "beta": 118.54}, "sites": [["Ag", "4c", 0.135, 0, 0.871], ["Ga", "4c", 0.126, 0.4825, 0.3803], ["Se", "2a", 0, 0.7101, 0], ["S", "2b", 0, 0.2732, 0.5], ["S", "4c", 0.249, 0.2322, 0.2919]], "relaxed_in": "r²SCAN", "before_relaxation": {"source": "a calculated one from the Materials Project", "space_group": "C2", "cell": {"a": 12.181, "b": 5.833, "c": 5.876, "beta": 118.14}, "sites": [["Ag", "4c", 0.1295, 0, 0.8701], ["Ga", "4c", 0.128, 0.4832, 0.3853], ["Se", "2a", 0, 0.7078, 0], ["S", "2b", 0, 0.2733, 0.5], ["S", "4c", 0.2497, 0.237, 0.2884]]}}, "values": {"formation_energy_eV_per_atom": -0.608, "energy_above_hull_meV_per_atom": 3, "cohesive_energy_eV_per_atom": 3.46, "band_gap_eV": 1.39, "gap_is_direct": true, "least_direct_gap_eV": 1.39, "density_g_per_cm3": 4.94, "volume_Å3_per_atom": 22.29, "magnetic_order": "none", "dimensions_of_bonding": 3, "is_polar": true, "nearest_neighbours_Å": {"Ga–S": 2.29, "Ga–Se": 2.4, "Ag–S": 2.55}, "neighbours": {"Ag": "3 S (2 at 2.55 and 1 at 2.56 Å) and 1 Se at 2.68 Å [AgS₃Se tetrahedron, angles 100 to 123°]", "Ga": "3 S (2 at 2.29 and 1 at 2.30 Å) and 1 Se at 2.40 Å [GaS₃Se tetrahedron]", "Se": "2 Ga at 2.40 Å (114° apart) and 2 Ag at 2.68 Å", "S1": "2 Ga at 2.29 Å (116° apart) and 2 Ag at 2.55 Å", "S2": "2 Ga at 2.29 and 2.30 Å (116° apart) and 2 Ag at 2.55 and 2.56 Å"}, "shortest_distances_of_other_pairs_Å": {"Ag–Ag": 3.77, "Ag–Ga": 3.8, "Ga–Ga": 3.89}, "lowest_mixture_of_other_formulas": [{"formula": "AgGaS2", "space_group": "I-42d", "share_of_atoms": 0.75, "formation_energy_eV_per_atom": -0.634, "structure_is_from": "the Materials Project"}, {"formula": "AgGaSe2", "space_group": "I-42d", "share_of_atoms": 0.25, "formation_energy_eV_per_atom": -0.542, "structure_is_from": "the Materials Project"}], "energy_above_that_mixture_meV_per_atom": 3}, "notes_on_the_results": {"notes": ["Through its 1 Se and 3 S, Ag shares corners with 4 Ag (Ag–S/Se–Ag 95 to 104°) and 8 Ga. Through its 1 Se and 3 S, Ga shares corners with 8 Ag and 4 Ga (Ga–S/Se–Ga 114 to 116°).", "No moments survive from a start with parallel spins.", "The band gap is direct, at Γ."]}, "run_times": {"relaxation_and_ground_state": ["The learned potential PET-MAD, first guess at the structure, which DFT may not use (8 atoms): 12 s on 4 vCPUs (AMD EPYC).", "r²SCAN single point, 2 runs (8 atoms): 17 s (60 k-points, spin-polarised) and 23 s (245 k-points) on 4 vCPUs (AMD EPYC).", "r²SCAN relaxation (8 atoms, 60 k-points, 5 steps): 18 s on 4 vCPUs (AMD EPYC).", "r²SCAN single point with band energies, 2 runs (8 atoms, 60 k-points): 8 s (bands at 5 k-points) and 15 s (bands at 86 k-points) on 4 vCPUs (AMD EPYC).", "Together these used 6.2 vCPU-minutes."]}}